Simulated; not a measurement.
{"formula": "YbP5O14", "space_group": "C2/c", "property": "effective masses", "method": {"name": "r²SCAN without spin–orbit coupling or phonons, as the bare bands' conductivity masses, averaged over each edge's carriers at 300 K", "program": "The DFT code and BoltzTraP2 26.3.1"}, "notes": ["A carrier's mass is the harmonic mean over directions.", "The distance to the next band is the least at one k-point, among the states within 0.1 eV of the edge.", "A density-of-states mass is that of one band with both spins which would hold as many carriers.", "Spin–orbit coupling on its heavy atoms can change the masses markedly.", "The moments are held in their order, which a real crystal may have lost at 300 K. Another order, even of nearly the same energy, can halve or double a heavy mass.", "Values are capped at 50 mₑ. A heavier mass is only rough, and the interpolation's noise can make it far too light.", "Coordinates of k are in the reciprocal axes of the conventional cell.", "The remaining notes are on the crystal's structure and ground state.", "r²SCAN binds trivalent Yb too weakly, by about 0.6 eV for each Yb atom beyond its usual error, and divalent YbCl₂ by 0.4, in our tests against measurement. It also puts Yb's filled 4f levels too high, which narrows the gap of a compound of divalent Yb or closes it.", "Beside the open 4f shell of trivalent Ce, Eu or Yb, the gap in r²SCAN usually opens at the 4f levels, and was 4 to 8 times too narrow in our tests on five oxides.", "With spin–orbit coupling a gap in r²SCAN is usually too narrow, so it needn't be nearer the real one than the gap without.", "r²SCAN can choose the wrong magnetic order, or give one to a crystal that really has none."], "caution": "Some of these results are doubtful; see the notes after them.", "structure": {"cell": {"a": 12.859, "b": 12.747, "c": 12.377, "beta": 91.33}, "sites": [["Yb", "4e", 0, 0.0194, 0.25], ["Yb", "4e", 0, 0.4689, 0.25], ["P", "8f", 0.0238, 0.35, 0.5336], ["P", "8f", 0.1493, 0.1691, 0.6037], ["P", "8f", 0.1455, 0.0329, -0.0007], ["P", "8f", 0.1831, 0.364, 0.8906], ["P", "8f", 0.1752, 0.2482, 0.2601], ["O", "8f", 0.0242, 0.3998, 0.4266], ["O", "8f", 0.0594, 0.4047, 0.6335], ["O", "8f", 0.0769, 0.0642, 0.0882], ["O", "8f", 0.086, 0.2408, 0.5228], ["O", "8f", 0.0902, 0.1288, 0.6942], ["O", "8f", 0.092, 0.3022, 0.9437], ["O", "8f", 0.1115, 0.0372, 0.8855], ["O", "8f", 0.1129, 0.1546, 0.2846], ["O", "8f", 0.1266, 0.3496, 0.2322], ["O", "8f", 0.1532, 0.452, 0.8206], ["O", "8f", 0.1938, 0.0834, 0.5265], ["O", "8f", 0.2454, 0.2382, 0.6365], ["O", "8f", 0.2445, 0.2735, 0.8362], ["O", "8f", 0.2494, 0.3979, 0.9929]], "relaxed_in": "r²SCAN", "starting_structure": "a calculated one from the Materials Project"}, "values": {"electron_mass_mₑ": "over 50", "electron_masses_by_direction_mₑ": {"along c": "over 50", "normal to the bc plane": "over 50", "along b": "over 50"}, "electron_density_of_states_mass_mₑ": 18, "effective_density_of_conduction_states_at_300_K_per_cm3": 1.9e+21, "conduction_bottom_at": "zone-boundary point k = (1, 0, 0)", "distance_to_the_next_conduction_band_of_its_spin_eV": 0.0, "distance_to_the_conduction_bottom_of_the_other_spin_eV": 4.94, "hole_mass_mₑ": "over 50", "hole_masses_by_direction_mₑ": {"along c": 32, "along b": "over 50", "along a": "over 50"}, "hole_density_of_states_mass_mₑ": 15, "effective_density_of_valence_states_at_300_K_per_cm3": 1.5e+21, "valence_top_at": "zone-boundary point k = (0.5, 0.5, 0)", "distance_to_the_next_valence_band_of_its_spin_eV": 0.0, "distance_to_the_valence_top_of_the_other_spin_eV": 0.19}, "ground_state": {"method": "r²SCAN", "program": "dft", "energy_above_hull_meV_per_atom": 0, "magnetic_order": "ferromagnetic", "kind_of_order_is_decided_in_this_method": false}, "notes_on_the_results": {"notes": ["Electrons, whose edge lies at the zone-boundary point k = (1, 0, 0): 490 mₑ along c, 3500 normal to the bc plane and 3700 along b, with a harmonic mean of 1200. Their density-of-states mass, that of one band with both spins which would hold as many carriers as all their valleys do, is 17.7 mₑ. Two bands of one spin meet at the edge, to within 5 meV. The other spin's edge lies about 4.94 eV higher.", "The valence band comes within 0.02 eV of its top at the zone-boundary point k = (1, 0, 0) too.", "Holes, whose edge lies at the zone-boundary point k = (0.5, 0.5, 0): 31.7 mₑ along c, 890 along b and 1100 along a, with a harmonic mean of 89. Their band comes within 0.02 eV of that edge at the zone-boundary point k = (1, 0, 0), where the gap counts as direct. Their density-of-states mass, that of one band with both spins which would hold as many carriers as all their valleys do, is 15.1 mₑ. At the edge's own wavevector, the next band of its spin lies 0.04 eV lower. Among the states within 0.1 eV of the edge, that vertical distance falls to zero. The other spin's edge lies about 0.19 eV lower.", "The gap of these bands, 1.13 eV, is well under HSE06's, 5.02, so their edges may be other states than the real ones, or have other shapes.", "The interpolation failed our checks on a uniform k-mesh of 72 points, so these masses are from one of 150, with any finer points near the band edges.", "A check of the slopes at some points suggests that the interpolation makes the electrons about 7% too light.", "A check of the slopes at some points suggests that the interpolation makes the holes about 12% too heavy.", "The remaining notes are on the crystal's structure and ground state.", "The magnetic order is undecided, since the lowest states are too close to rank with confidence.", "The ground state's band edges weren't searched for again with spin–orbit coupling, so its gap with that may be too wide."], "on_the_method": {"known_error": "We have no test on magnets or on bands as narrow as its electrons' and holes', whose masses depend strongly on the functional, and whose real carriers often hop as small polarons."}}, "run_times": {"this_property": ["r²SCAN single point with band energies, 17 runs (80 atoms, 36 k-points, spin-polarised): from 41 s (bands at 1 k-point) to 12 min (bands at 104 k-points) on 16 vCPUs, summing to 1.7 h.", "BoltzTraP2, band interpolation and Boltzmann transport, 2 runs (80 atoms, 34 bands): 5 s (152 irreducible k-points) and 6 s (70 irreducible k-points) on 4 vCPUs (Intel Xeon).", "Together these used 27 vCPU-hours."]}}